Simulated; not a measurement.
{"formula": "Li2MgHfS4", "space_group": "I-4m2", "property": "spin–orbit splittings at the band edges", "method": {"name": "r²SCAN with spin–orbit coupling", "program": "dft", "known_error": "In our tests on 11 semiconductors with no atom heavier than tellurium, r²SCAN's split-off energies were typically 5% under the measured ones (in Carrier and Wei, arXiv:cond-mat/0403409), while its gaps are usually too narrow, and its spin splittings have had only one test against measurement (Sakano et al., arXiv:1205.3005)."}, "notes": ["The bands, and so the gap, were made self-consistent with spin–orbit coupling, with no atom moved.", "Coordinates of k are in the reciprocal axes of the conventional cell.", "The remaining notes are on the crystal's structure and ground state.", "The gap in r²SCAN is typically 20 to 30% too narrow, by our tests."], "values": {"r²SCAN_gap_without_the_coupling_eV": 1.23, "r²SCAN_gap_with_the_coupling_eV": 1.21, "valence_top_at": "zone-boundary point k = (0.5, 0.5, 0.5)", "conduction_bottom_at": "Γ", "valence_spin_splitting_meV": 13, "conduction_spin_splitting_meV": 0, "conduction_spin_splitting_coefficient_α_eV_Å": "under 0.05"}, "structure": {"cell": {"a": 5.141, "c": 10.625}, "sites": [["Li", "2a", 0, 0, 0], ["Li", "2c", 0, 0.5, 0.25], ["Mg", "2b", 0, 0, 0.5], ["Hf", "2d", 0, 0.5, 0.75], ["S", "4e", 0, 0, 0.2557], ["S", "4f", 0, 0.5, 0.5145]], "relaxed_in": "r²SCAN", "starting_structure": "a calculated one, made by putting other elements into a structure from the Materials Project or the Crystallography Open Database and relaxing it with the learned potential PET-OMat"}, "ground_state": {"method": "r²SCAN", "program": "dft", "energy_above_hull_meV_per_atom": 51, "magnetic_order": "none"}, "notes_on_the_results": {"notes": ["Without the coupling, neither edge is a threefold level that lies clear of the other bands, so no split-off energy is given.", "Spins at the valence edge: the band's two branches lie 13 meV apart, with their spins along [0 0 1]. The edge is a valley away from the k-points at which time reversal makes them meet, so it has no linear coefficient. Of such points the band comes nearest to the edge at Γ, 6.0 meV lower, near which its branches part by 2αk, with α of 0.12 eV Å across [0 0 1] and next to nothing along it.", "Spins at the conduction edge: the band's two branches lie within 1 meV of each other. Near Γ they have no splitting that is linear in k, or one with a coefficient under 0.05 eV Å. The fit gives about 0.010, which is too small to be resolved here."]}, "run_times": {"this_property": ["r²SCAN+SOC single point with band energies (8 atoms, 75 k-points, with a search for the band edges over many further k-points): 20 s on 16 vCPUs (Intel Xeon)."]}}